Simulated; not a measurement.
{"material": "amorphous SiO₂/largely crystalline HfO₂ with an oxide layer of 75% Sn and 25% Y", "family": "dipole layers between amorphous silica and largely crystalline hafnia", "design": {"dopant": "Sn", "codopant": "Y", "share": 25}, "added_cations_1e14_per_cm2": {"Sn": 5.44, "Y": 1.81}, "method": "Learned potentials made this structure. NEP89 quenched the two films, and PET-MAD relaxed them, and then, with every mass set to 25 u, melted the middle of the stack at 5000 K, held it at 3200 K for 4.5 ps, cooled it to 1400 K in 9 ps and then to 100 K, and relaxed it. r²SCAN at 500 eV (PAW, Γ point, dipole correction) then relaxed it for up to 12 steps, towards 0.12 eV/Å. Atoms tagged 0 stayed where the potentials put them, and those tagged 2 moved as one body. The undoped stacks' and crystalline oxides' values were calculated beforehand in the DFT code, with the same PAW files. A threshold shift is the vacuum step of a blank, which is the same stack with a layer of HfO₂, less this stack's.", "check_against_measurements": "This method missed its check: for six elements, differences between mean shifts were 0.32 V off, where 0.25 was allowed and predicting no change gives 0.44. That supports a large change's direction, and not its size. The other quantities are unchecked. No measured shift was compared for Sn. Measured with Y alone, in other stacks: −0.14 V for 0.1 nm of its oxide, and −0.22 V for 0.7 nm (Zheng et al., IEEE Transactions on Electron Devices, 2022).", "limits": "There is no silicon channel, gate metal or fixed charge, and the layer was put at the interface by hand. The potentials have no explicit long-range electrostatics. PET-MAD's energies favour large dipoles more than r²SCAN's do, so it probably exaggerates differences between layers. The slab's free faces can set its gap. The melt's height is fixed by an assumed volume for each oxide, which the added thickness mostly repeats.", "note": "This is one small glass. Its step scatters from glass to glass by 0.6 to 1.2 V, depending on the layer, so only the mean of many is a prediction. A state's shares are as the DFT code divides it among the atoms, and another division would give other shares.", "zero_of_the_shifts": "The blank only adds HfO₂ to HfO₂, which should shift nothing, yet its vacuum step lies 0.26 ± 0.05 V from that of the stack with no layer, for an unknown cause. So the zero of these shifts is unsure by about that much, and those from the blank were mostly more negative than the measured ones. This layer's mean shift is negative from the blank and positive from the stack with no layer, so the calculation doesn't show which way it moves a threshold.", "threshold_shift_of_all_cells_V": {"mean": -0.056, "standard_error": 0.067, "cells": 123, "mean_from_the_stack_with_no_layer": 0.187}, "r2SCAN": {"vacuum_step_hafnia_less_silica_eV": -0.409, "slab_gap_eV": 2.875, "highest_filled_state_shares": {"O": 0.96, "Si": 0.0, "Hf": 0.03, "Sn": 0.0, "Y": 0.0}, "lowest_empty_state_shares": {"O": 0.56, "Si": 0.06, "Hf": 0.01, "Sn": 0.36, "Y": 0.0}, "threshold_shift_V": -0.942, "largest_force_left_eV_per_angstrom": 0.25, "dopants": {"Sn": {"effective_coordination_number": 4.98, "oxygen_bond_angstrom": 2.02, "share_of_its_oxygens_on_Si": 0.28, "share_of_its_oxygens_on_Hf": 0.68}, "Y": {"effective_coordination_number": 6.11, "oxygen_bond_angstrom": 2.312, "share_of_its_oxygens_on_Si": 0.23, "share_of_its_oxygens_on_Hf": 0.85}}, "Si_O_Si_bridges": 43, "oxygens_on_one_Si": 10, "O_O_bonds": 0}, "structure_from_the_learned_potentials": {"cell_angstrom": [10.5, 10.5, 29.0], "elements": "O O O O Si O O Si O Si O Si O O O O O Si Si O O Si Si Si O Si O O O Si O O O Si Si O O O Si O Si O O Si O Si O O Si O O O O O Si O O O O O O Si O Si Si O O O Si O O Si O O Hf O O O O O Hf O Hf Hf O O O Hf Hf O Hf Hf O O Hf Hf O O O O O O O O O Hf O O Hf Hf O O O O O O O Hf O O O Hf Hf Hf O Hf Hf O O O Hf O O O Hf O O O Hf O Hf O Hf O Sn O O O O Sn O O O O O O Sn O O Y Sn O Sn Sn O O Y", "tags": "11101010110011101010101001111111010100000111000000000001100111001111000111221212221211212222211111112212122121221211212111211122221221122111212211111111111111111111111", "positions_angstrom": [[4.446, 7.049, 10.201], [9.551, 0.49, 11.75], [8.054, 4.825, 11.954], [5.884, 2.443, 5.481], [9.572, 4.43, 12.411], [0.564, 1.267, 5.396], [5.473, 4.937, 11.184], [8.22, 1.629, 8.281], [9.151, 6.554, 9.606], [4.095, 5.413, 10.473], [4.979, 0.571, 7.246], [3.121, 4.092, 7.664], [5.369, 8.626, 18.072], [0.044, 8.922, 9.602], [1.45, 6.86, 9.988], [8.508, 2.124, 5.241], [9.365, 8.386, 11.857], [9.2, 8.319, 5.858], [1.371, 8.203, 9.026], [8.0, 7.351, 5.252], [5.65, 1.017, 9.752], [5.835, 0.018, 8.499], [8.828, 9.784, 12.558], [1.862, 1.843, 8.758], [3.276, 1.653, 5.612], [4.131, 8.019, 8.931], [8.527, 1.958, 9.813], [3.579, 4.866, 9.035], [6.277, 5.687, 13.734], [1.564, 6.255, 11.554], [10.467, 3.147, 16.31], [6.878, 7.156, 11.705], [7.012, 6.582, 7.529], [6.642, 5.603, 12.155], [3.934, 6.487, 6.15], [2.835, 8.892, 9.272], [9.583, 1.3, 7.478], [5.411, 6.386, 5.456], [4.66, 1.943, 6.43], [0.157, 7.94, 5.209], [6.974, 6.236, 5.928], [9.113, 9.532, 14.134], [3.144, 1.707, 9.761], [9.223, 3.263, 15.291], [1.915, 0.639, 7.666], [9.534, 1.0, 5.874], [1.792, 3.168, 7.796], [2.84, 7.321, 5.291], [8.152, 7.243, 8.489], [7.395, 0.229, 8.093], [2.162, 9.77, 5.405], [4.149, 7.168, 7.592], [7.429, 4.682, 5.609], [3.195, 5.057, 6.376], [1.643, 8.293, 5.788], [4.235, 10.142, 11.328], [7.851, 8.494, 9.564], [9.048, 9.944, 5.607], [7.467, 2.858, 7.523], [4.852, 8.078, 13.12], [4.615, 2.217, 11.919], [9.829, 1.77, 10.77], [4.41, 3.12, 7.52], [1.981, 0.748, 6.021], [4.349, 1.165, 10.733], [0.614, 1.672, 9.781], [5.425, 9.013, 8.941], [2.831, 5.205, 11.446], [7.337, 3.072, 5.915], [9.196, 7.953, 7.461], [1.437, 8.235, 7.385], [9.308, 8.088, 10.296], [5.004, 3.58, 15.007], [7.485, 0.63, 20.001], [2.161, 0.538, 23.363], [0.409, 6.937, 23.788], [8.96, 3.306, 18.41], [2.165, 9.785, 21.779], [3.776, 0.598, 19.633], [5.662, 9.792, 21.776], [9.16, 0.539, 23.361], [5.662, 7.265, 21.976], [5.665, 9.82, 19.693], [5.661, 0.542, 23.36], [0.412, 8.622, 20.143], [9.361, 6.114, 18.073], [5.661, 2.015, 21.97], [2.229, 9.768, 19.679], [7.412, 8.379, 22.259], [7.412, 4.496, 23.732], [5.661, 5.791, 23.364], [0.413, 3.124, 22.261], [3.913, 4.496, 23.736], [0.442, 5.918, 20.06], [9.198, 9.985, 19.568], [0.21, 2.266, 18.112], [7.302, 9.594, 16.12], [7.425, 8.661, 20.007], [3.534, 0.763, 16.84], [1.907, 5.926, 17.977], [0.412, 4.494, 23.733], [9.162, 7.26, 21.967], [0.424, 3.382, 19.984], [7.415, 6.939, 23.786], [3.925, 3.406, 20.088], [7.412, 3.129, 22.259], [2.162, 7.257, 21.973], [7.26, 3.442, 20.2], [3.91, 8.377, 22.263], [9.107, 4.868, 19.673], [7.412, 9.746, 23.734], [0.41, 9.744, 23.73], [3.882, 5.909, 19.481], [2.162, 2.007, 21.972], [2.227, 8.482, 18.113], [5.513, 5.814, 17.503], [3.909, 6.937, 23.791], [5.605, 4.839, 19.57], [9.163, 2.01, 21.972], [7.86, 3.888, 15.946], [7.364, 6.721, 15.853], [2.122, 4.665, 19.59], [3.911, 3.128, 22.261], [3.221, 7.736, 14.261], [0.446, 0.505, 16.513], [3.725, 6.979, 17.6], [2.161, 5.788, 23.365], [5.661, 4.543, 21.778], [3.911, 1.687, 23.787], [3.913, 9.746, 23.736], [6.27, 4.966, 15.713], [7.41, 1.689, 23.785], [9.159, 9.788, 21.776], [2.204, 3.018, 18.135], [5.335, 10.104, 16.385], [9.162, 4.537, 21.775], [0.411, 1.686, 23.791], [7.302, 5.903, 19.623], [0.444, 7.254, 18.538], [3.933, 8.688, 20.24], [9.161, 5.79, 23.359], [8.799, 1.75, 14.816], [0.412, 8.374, 22.258], [2.164, 4.536, 21.78], [9.024, 0.108, 15.891], [5.28, 0.529, 14.637], [0.558, 0.564, 19.318], [0.162, 5.534, 11.921], [1.999, 7.272, 12.704], [3.998, 2.119, 18.391], [7.185, 9.758, 12.426], [9.62, 4.197, 14.003], [8.83, 0.891, 17.82], [2.192, 9.262, 14.825], [9.41, 8.73, 18.001], [3.233, 6.442, 15.744], [7.337, 2.108, 18.658], [5.828, 0.772, 18.074], [9.996, 3.056, 11.686], [7.491, 7.403, 17.926], [5.675, 8.769, 11.491], [2.513, 1.837, 14.081], [2.08, 0.562, 15.466], [4.46, 2.128, 13.875], [4.845, 8.373, 15.598], [5.68, 3.294, 18.096], [6.792, 8.051, 14.358]]}, "structure_after_r2SCAN": {"cell_angstrom": [10.5, 10.5, 29.0], "elements": "O O O O Si O O Si O Si O Si O O O O O Si Si O O Si Si Si O Si O O O Si O O O Si Si O O O Si O Si O O Si O Si O O Si O O O O O Si O O O O O O Si O Si Si O O O Si O O Si O O Hf O O O O O Hf O Hf Hf O O O Hf Hf O Hf Hf O O Hf Hf O O O O O O O O O Hf O O Hf Hf O O O O O O O Hf O O O Hf Hf Hf O Hf Hf O O O Hf O O O Hf O O O Hf O Hf O Hf O Sn O O O O Sn O O O O O O Sn O O Y Sn O Sn Sn O O Y", "tags": "11101010110011101010101001111111010100000111000000000001100111001111000111221212221211212222211111112212122121221211212111211122221221122111212211111111111111111111111", "positions_angstrom": [[4.361, 7.067, 10.16], [9.565, 0.555, 11.776], [8.0, 4.898, 11.637], [5.884, 2.443, 5.481], [9.461, 4.524, 12.241], [0.564, 1.267, 5.396], [5.404, 4.99, 11.166], [8.22, 1.629, 8.281], [9.15, 6.596, 9.615], [4.026, 5.453, 10.474], [4.979, 0.571, 7.246], [3.121, 4.092, 7.664], [4.934, 9.166, 17.672], [0.029, 8.967, 9.601], [1.422, 6.865, 9.907], [8.508, 2.124, 5.241], [9.318, 8.458, 11.839], [9.2, 8.319, 5.858], [1.344, 8.24, 9.018], [8.0, 7.351, 5.252], [5.652, 1.028, 9.743], [5.835, 0.018, 8.499], [8.784, 9.853, 12.54], [1.862, 1.843, 8.758], [3.276, 1.653, 5.612], [4.073, 8.038, 8.911], [8.521, 1.951, 9.808], [3.525, 4.86, 9.046], [6.412, 5.765, 13.615], [1.5, 6.347, 11.51], [10.15, 3.463, 16.069], [6.856, 7.223, 11.493], [7.012, 6.582, 7.529], [6.636, 5.694, 12.024], [3.934, 6.487, 6.15], [2.804, 8.945, 9.26], [9.583, 1.3, 7.478], [5.411, 6.386, 5.456], [4.66, 1.943, 6.43], [0.157, 7.94, 5.209], [6.974, 6.236, 5.928], [9.002, 9.59, 14.123], [3.154, 1.7, 9.707], [8.888, 3.366, 15.071], [1.915, 0.639, 7.666], [9.534, 1.0, 5.874], [1.792, 3.168, 7.796], [2.84, 7.321, 5.291], [8.152, 7.243, 8.489], [7.395, 0.229, 8.093], [2.162, 9.77, 5.405], [4.149, 7.168, 7.592], [7.429, 4.682, 5.609], [3.195, 5.057, 6.376], [1.643, 8.293, 5.788], [4.247, 10.242, 11.376], [7.848, 8.543, 9.5], [9.048, 9.944, 5.607], [7.467, 2.858, 7.523], [4.734, 7.912, 12.843], [4.53, 2.425, 11.774], [9.831, 1.804, 10.761], [4.41, 3.12, 7.52], [1.981, 0.748, 6.021], [4.348, 1.239, 10.718], [0.615, 1.672, 9.778], [5.387, 9.027, 8.981], [2.769, 5.296, 11.472], [7.337, 3.072, 5.915], [9.196, 7.953, 7.461], [1.437, 8.235, 7.385], [9.272, 8.145, 10.284], [4.426, 4.358, 14.758], [7.118, 1.141, 19.695], [1.776, 1.003, 23.038], [0.024, 7.401, 23.462], [8.655, 3.814, 18.159], [1.78, 10.249, 21.454], [3.382, 1.064, 19.22], [5.277, 10.257, 21.45], [8.775, 1.004, 23.036], [5.277, 7.73, 21.651], [5.255, 10.328, 19.351], [5.276, 1.006, 23.035], [-0.014, 9.074, 19.813], [8.962, 6.668, 17.812], [5.276, 2.48, 21.645], [1.818, 10.281, 19.379], [7.027, 8.843, 21.934], [7.027, 4.961, 23.407], [5.276, 6.256, 23.039], [0.028, 3.589, 21.936], [3.528, 4.96, 23.411], [0.087, 6.386, 19.745], [8.796, 10.484, 19.292], [-0.109, 2.71, 17.897], [7.055, 9.915, 15.943], [7.049, 9.164, 19.626], [3.304, 1.341, 16.4], [1.585, 6.412, 17.711], [0.026, 4.959, 23.408], [8.777, 7.725, 21.642], [0.088, 3.853, 19.716], [7.03, 7.403, 23.461], [3.618, 3.834, 19.723], [7.027, 3.593, 21.934], [1.776, 7.722, 21.648], [6.837, 3.896, 19.852], [3.525, 8.841, 21.938], [8.755, 5.38, 19.388], [7.027, 10.211, 23.409], [0.025, 10.209, 23.405], [3.501, 6.368, 19.349], [1.776, 2.472, 21.647], [1.816, 9.002, 17.837], [5.169, 6.345, 17.392], [3.524, 7.402, 23.466], [5.253, 5.301, 19.276], [8.778, 2.475, 21.647], [7.456, 3.887, 15.719], [7.018, 6.959, 15.744], [1.771, 5.129, 19.3], [3.526, 3.592, 21.936], [3.068, 8.286, 13.989], [0.314, 0.867, 16.381], [3.401, 7.562, 17.581], [1.776, 6.252, 23.04], [5.276, 5.008, 21.452], [3.526, 2.152, 23.462], [3.528, 10.21, 23.411], [5.991, 5.208, 15.633], [7.025, 2.154, 23.46], [8.774, 10.253, 21.451], [1.856, 3.483, 17.847], [5.202, 10.745, 15.966], [8.777, 5.002, 21.45], [0.026, 2.15, 23.466], [6.952, 6.384, 19.411], [0.098, 7.726, 18.22], [3.56, 9.144, 19.877], [8.776, 6.255, 23.034], [8.689, 1.799, 14.657], [0.027, 8.838, 21.933], [1.779, 5.001, 21.455], [8.905, 0.214, 15.874], [5.368, 1.51, 14.499], [0.163, 1.046, 19.145], [0.105, 5.625, 11.89], [1.859, 7.505, 12.541], [3.67, 2.613, 18.0], [7.138, 9.823, 12.336], [9.266, 4.325, 13.816], [8.549, 1.379, 17.593], [2.002, 9.9, 14.278], [9.141, 9.32, 17.546], [3.098, 7.28, 15.653], [7.022, 2.614, 18.298], [5.494, 1.311, 17.797], [9.988, 3.145, 11.599], [7.054, 7.865, 17.703], [5.642, 8.81, 11.369], [2.241, 2.429, 13.784], [1.764, 1.107, 15.117], [4.174, 2.792, 13.668], [4.722, 9.223, 14.895], [5.36, 3.834, 17.641], [6.633, 8.272, 14.196]]}, "run_times": ["melt and quench of 2 cells with the learned potential PET-MAD, 64 runs (167 atoms): 2,192 to 5,399 s each on 4 vCPUs (AMD EPYC, Intel Xeon).", "r²SCAN relaxation, 127 runs (167 atoms): 117 to 1,279 s each on 16 vCPUs (AMD EPYC, Intel Xeon).", "HSE06 single point, 4 runs (167 atoms): 496 to 995 s each on 16 vCPUs (AMD EPYC, Intel Xeon)."]}